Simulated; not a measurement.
{"formula": "TiVCoAl", "space_group": "F-43m", "property": "orbital make-up of the electronic states", "method": {"name": "r²SCAN, with Löwdin's projections of the states", "program": "our DFT code", "known_error": "In our tests on 61 crystals, our DFT code and VASP agreed within 0.05 eV on a centre and 1 point on a share nine times in ten, but another choice of orbitals often changes a share by 10 to 60% of itself, and typically moves a centre by 0.1 eV, or by 0.3 for an early metal's d and 0.7 for a metal's p."}, "notes": ["Our DFT code projects the states on free atoms' orbitals, made orthogonal by Löwdin's method, and our own script averages over energy, so counts and shares are approximate.", "A shell's centre is the mean energy of the middle 80% of its filled states, over all its element's atoms, and its marks are the means around their 10% and 90% points. Its count includes its share of the bonds, so a formally empty shell has one too.", "The shares of the highest filled and the lowest empty state are means over any states that are degenerate with them. Those within 0.3 eV can differ, since a flatter band nearby can outweigh that state.", "The rest of the states lies in shells that aren't named, such as most elements' outer s, or in no orbital, as between the atoms. Most metals' empty p shells aren't projected on, so their neighbours' counts and shares take in part of that weight.", "The remaining notes are on the crystal's structure and ground state.", "r²SCAN puts the magnetic metals Cr, Fe and Co too low in energy beside many of their compounds, so one that has been made can seem unstable, most of all where that element is among its competing phases.", "In an intermetallic compound, boride, carbide or silicide of a transition metal, the gap in r²SCAN can be too wide as well as too narrow.", "r²SCAN can choose the wrong magnetic order, or give one to a crystal that really has none."], "structure": {"cell": {"a": 6.008}, "sites": [["Ti", "4a", 0, 0, 0], ["V", "4c", 0.25, 0.25, 0.25], ["Co", "4d", 0.75, 0.75, 0.75], ["Al", "4b", 0.5, 0.5, 0.5]], "relaxed_in": "r²SCAN", "starting_structure": "a calculated one from the Open Quantum Materials Database"}, "values": {"filled_shells": {"Ti 3d": {"electrons_per_atom": 2.9, "centre_eV": -2.0, "lower_mark_eV": -4.2, "upper_mark_eV": -0.8}, "V 3d": {"electrons_per_atom": 4.0, "centre_eV": -1.73, "lower_mark_eV": -3.7, "upper_mark_eV": -0.7}, "Co 3d": {"electrons_per_atom": 7.9, "centre_eV": -1.86, "lower_mark_eV": -3.1, "upper_mark_eV": -1.0}, "Al 3p": {"electrons_per_atom": 2.7, "centre_eV": -2.92, "lower_mark_eV": -5.1, "upper_mark_eV": -0.9}}, "shares_within_0.3_eV_of_the_valence_band_top_percent": {"V 3d": 33, "Co 3d": 29, "Ti 3d": 26, "Al 3p": 3, "the rest": 9}, "shares_within_0.3_eV_of_the_conduction_band_bottom_percent": {"Ti 3d": 37, "V 3d": 27, "Co 3d": 27, "Al 3p": 3, "the rest": 7}, "shares_of_the_highest_filled_state_percent": {"Ti 3d": 35, "V 3d": 27, "Co 3d": 26, "Al 3p": 1, "the rest": 11}, "shares_of_the_lowest_empty_state_percent": {"Ti 3d": 46, "V 3d": 37, "Co 3d": 6, "Al 3p": 2, "the rest": 8}, "other_spins_edge_below_the_valence_band_top_eV": 0.39, "other_spins_edge_above_the_conduction_band_bottom_eV": 0.03, "top_and_bottom_have_opposite_spins": true}, "ground_state": {"method": "r²SCAN", "program": "our DFT code", "energy_above_hull_meV_per_atom": 31, "magnetic_order": "ferromagnetic"}, "notes_on_the_results": {"notes": ["Energies are from the valence-band top, and states are counted down to −12 eV, or −17 for Ti 3d, V 3d and Al 3p. A shell may have gaps between its marks, so its centre is a mean and needn't be a level. Weight in a distant band can pull a mark far out, and the centre too."]}, "run_times": {"this_property": ["Our DFT code, r²SCAN single point with density of states (4 atoms, 9×9×9 k-mesh, 16×16×16 k-mesh for the density of states, spin-polarised): 29 s on 4 vCPUs (Intel Xeon)."]}}